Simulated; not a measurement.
{"film": "Ir", "face": "Ir(100)", "precursor": "Ir(acac)3", "co_reactants": ["O3", "H2"], "abbreviations": {"Hacac": "acetylacetone (enol), C5H8O2", "acac": "acetylacetonate, C5H7O2"}, "about": "A calculated cycle of thermal atomic layer deposition (ALD), in growth on one face of the film itself, so it says nothing of nucleation on another material. Its values are calculated, and use a measurement only where they say so. The precursor and the process may never have been tried, and volatility wasn't calculated. * marks an adsorbed species, (g) a gas and (s) a solid. Formulas show which atoms are joined, and no multiple bonds.", "caveat": "In rev-vdW-DF2's tests of this slab with Cl, CO and an adatom, a finer k-mesh than the energies' moved an energy of adsorption by up to 0.009 eV (0.5%), a wider cell (where the site was the same) by 0.02 eV (0.9%), and more held layers by 0.06 eV (3.3%), where the percentages are of those energies' mean size. This face is as it was cut. A real clean Ir(100) takes on a denser, nearly hexagonal top layer, which many adsorbates undo, and which wasn't calculated.", "series": ["Thermal ALD on Ir(100) with O3 and then H2, in which the metal's precursor changes", "Thermal ALD on Ir(100) from Ir(acac)3, in which the co-reactant changes", "Thermal ALD from Ir(acac)3 and O3 and then H2, in which the film or its face changes"], "conditions": "Ir(acac)3 at 10 Pa for 2 s, then O3 at 100 Pa for 10 s, then H2 at 100 Pa for 10 s, each followed by 5 s in vacuum.", "method": {"slab": "The slab was cut from the crystal at rev-vdW-DF2's lattice (a = 3.859 Å), and is 7.7 Å thick, with its lowest 60% of atoms held. In rev-vdW-DF2 its surface energy is 22% above that of the lowest face that was tried, (111).", "dft": "Plane-wave PAW DFT in our DFT code. Each adsorbed fragment and each step was calculated alone on a slab about 11 to 14 Å wide. Learned potentials proposed poses and paths, and rev-vdW-DF2 gave the structures and the adsorbates' harmonic vibrations. r²SCAN+rVV10, optB88-vdW and RPBE are single points on those. optB88-vdW is close kin to rev-vdW-DF2, so their agreement shows little. RPBE has no dispersion, and can leave a molecule unbound on those structures, which acts as a false barrier to its landing, so its kinetics means little for bulky precursors.", "network": "The steps were listed by rule: the loss of each ligand, the scissions of small fragments, chosen transfers of H and of ligands, and the ways to volatile products. A step outside that list may be faster. A metal complex or silane that any of our cycles doses is taken only in the pose in which it lands, even where a step makes it on the face. Some have a form that is lower by 0.2 to about 2 eV, so such a step can be far too slow. A larger ligand breaks down only by the one or two routes that a rough search with the learned potential PET-MAD found easiest, and takes H in one order. That choice matters: for one Ru precursor, adding other cycles' carbon fragments cut the growth 7 to 600 times, and the precursor's own deposition thousands of times.", "rates": "Harmonic transition-state theory, on the adsorbates' own modes less a saddle's lowest, with those under 50 cm⁻¹ raised to that, and ideal gases with their full entropy. There's no tunnelling, and equivalent paths count once. Diffusion and a molecule's landing in its adsorbed state are assumed to have no barrier. An atom joins or leaves a solid, with no barrier, as a bare adatom. On a flat face a lone one usually lies well above the solid, so the last ligand may leave more easily at a real step or island. A metal atom can also do so with one of the face's O, as at a kink, and in a further run with one halogen. Either can give etching, which may or may not be real. Where DFT's layers of a compound film's own elements, or of Al or Zn, gather into islands, atoms also pass straight between those and the solids, which can speed etching as well as growth, though a step's values are a lone adatom's. Other atoms first have to leave theirs.", "simulation": "Our own mean-field rate equations, with 15 sites a nm² and nothing fitted to measurements, ran from the clean face for up to 100 cycles. Residues can go on building up for thousands, so even a growth that isn't marked as still changing may later fall, or stop. By-products never return, one with a metal, Si or B but no C or H leaves no faster than its vapour pressure in that functional allows (where it isn't also a reactant, and the calculated solids and 100 Pa of O2 can make it up; RPBE's is often many powers of ten above the others', and can give false etching), and the face keeps its structure. In a cycle, residues stay on top and block the face, and a solid that their chemical potentials favour is only noted. The precursor was also run by itself, on the steps that all its cycles on this face share, and once more with its metal's carbides, nitrides, oxides and phosphides free to grow and one atomic layer of the film within reach. Any carbon of its own can also become graphite, with no barrier, in a third such run, and in no other. In those three its own O, and its N except on a nitride, are crowded as its other fragments are. No other solid has a surface of its own, so the model can miss the growth of an oxide that ends a real window. The cycles ended sooner only where they repeated exactly, or were very slow to integrate. Any others are marked as still changing if their deposit varied by over 5% plus 0.005 atoms a nm² in the last 30, unless they swing. A swing's mean can depend on the time steps. Bare foreign adatoms that are under 1e-20 a site name no solid, unless the face also holds islands of them, or bare carbon chains.", "crowding": "A fragment's binding weakens as in DFT's layers of it, or of one with the same two or more atoms other than H, and steeply beyond the densest, which a small cell can make too sharp for a large ligand. Any other, and NH3, is raised by the layer's spreading pressure times its van der Waals footprint, and if it's volatile by at most its binding. Any attraction in DFT's layers is left out, unless single atoms gather into islands. A gas with a calculated vapour pressure counts as volatile above 1e-4 Pa, a sharp switch that can itself start or stop the growth. Only this cycle's own layers lend their curves, so another cycle on this face may crowd the same fragment differently. A molecule that may lie on top of the layer takes almost no room, so one that evaporates slowly can pile up past a layer. A metal complex's saddle is raised as its reactants are, and any other by the mean of its two sides. There are no hydrogen bonds between unlike species, so NH3 and H2O are hindered too much. In 5678 of our rev-vdW-DF2 calculations of a fragment or a saddle in a layer of another, made after this rule was chosen, the mean rise was 0.52 eV, and 0.80 eV by this rule, whose mean error was 0.50 eV (77% of the rises' mean size). 40% of those layers were of O, CO, Cl or F, and 75% on pure metals. A full layer can jam, since a step's products need their whole size in it, which can give a false lack of growth. Growth can be very sensitive to those sizes: making one residue 7% smaller cut one cycle's a hundredfold, and giving fragments that differ only in H their own sizes, in place of one, moved some onsets by over 200 K, in several functionals alike. The model also assumes that H crowds only H, that bare metal atoms crowd only each other, that a co-reactant's own O, N, halogen, Si, B, Al or Zn species crowd only each other (but for O beside a halide or oxide precursor), and that all the rest crowd each other. In DFT's layers those groups do crowd each other. The assumption stands in for a real layer's defects and for reactions on top of it, so the groups' amounts can add up to more than a real face holds. One further run has a single group. Where a layer was calculated in two cells, and its lone fragment binds more strongly in the wider one than in the narrower, that gain is left out, as is any smaller repulsion."}, "checks_against_measurements": ["This model missed our pass mark against published processes (70% of each outcome right, and temperatures within 50 K, better than guessing their median and 75% in order). So did an earlier version, whose cases guided its changes. It ran at its own doses, on flat faces, and is fitted to no case, but wasn't built blind to any. Growth counted, self-limited or not, at any temperature that the paper tried, unless one foreign solid stayed favoured. The figures are rev-vdW-DF2's. Its new cases are too few for a pass. Of 6 processes that grew the metal, it grew it in 3, but all of those are just old cases with one more dose. In 6 that grew an oxide or a nitride, it grew no metal, but nothing else either. For 7 precursors, its temperatures of decomposition were a mean 219 K from the published ones (42% of the absolute temperature; +162 K with its sign), or 120 K (23%; +40 K) if their carbon can become graphite, against 85 K for guessing their median. Many of the published ones are only upper bounds, and one is disputed. On the old cases, which are no test of the changes, it grew the metal in 19 of the 24 that did (RPBE in 4, and rev-vdW-DF2 in 2 if every adsorbate crowds every other), and wrongly in 3 of the 11 that didn't. It was off by 78 K (16%; +58 K) in 18 lowest reported temperatures of growth, against 47 K for guessing, and by 267 K (50%; +255 K) in 8 of decomposition, or 126 K (24%; +37 K) with graphite, against 86 K. Temperatures outside 50 to 650 °C count as those ends, and without graphite 9 of the 15 precursors didn't decompose below 650 °C. Most of the processes that grew the metal burn the ligands of Ru, Rh or Ir, and none confirms the model's growth from a chloride, or of a silicide or an aluminide.", "The model also missed our pass mark on published processes for Co, Cu, Ni, Pt, W and four nitrides, with no silicide or aluminide among them. They were listed beforehand, but the model was then changed after runs on closely related cycles, and a few weren't calculated. In rev-vdW-DF2 it grew the metal in 13 of 15 that did (7 if every adsorbate crowds every other, and 4 in RPBE), though two of those were only a Cu precursor's own decomposition. The count stayed at 13 until more of nitrogen's steps were added, which made it 14, but that came after these results had been seen, so the gain is no test. It grew the metal in just 2 of 12 more that had been set aside as poorer tests. It grew a conducting nitride in 2 of 10 that did, and only from 450 °C. Of 28 that gave an oxide, another nitride or nothing, it wrongly grew the conductor in 11 (4 with that crowding), and nothing in 14. With O₂ or O₃ as the only co-reactant, all 12 processes of Co, Cu, Ni and W really gave oxides, but it gave the metal in 7. It was off by a mean 122 K (23% of the absolute temperature; +89 K with its sign) in 11 lowest reported temperatures of growth, most of all on the nitrides, against 79 K for guessing their median. In 11 temperatures of decomposition, many only bounds and none on Cu or Ni, it was off by 264 K (51%; +264 K), or 135 K (26%; +84 K) with graphite, against 66 K. Those figures count as 650 °C the 2 that didn't grow below that, and the 7 that didn't decompose (1 with graphite).", "Against the tabulated enthalpies of 26 whole reactions of 12 precursors (halides, carbonyls and RuO₄), for each molecule of precursor, the mean absolute error was 1.57 eV (47% of the mean size) in rev-vdW-DF2, 1.59 (47%) in r²SCAN+rVV10, 1.94 (57%) in optB88-vdW and 1.76 (52%) in RPBE. Every one was too far uphill in every method, so the methods' spread doesn't show this error. VASP repeated three of them in all but RPBE, and was a further 0.05 to 0.36 eV uphill (2% to 13% of the error). In rev-vdW-DF2, 93 differences between them of over 0.3 eV (5.1 on average) were 15% off, and 95% had the right sign. So rev-vdW-DF2 missed our pass mark (0.5 eV and 15%). For 3 that burn two precursors' ligands, the mean absolute error was 5.53 eV (8.9% of the mean size) in rev-vdW-DF2, 4.46 (7.1%) in r²SCAN+rVV10, 5.67 (9.1%) in optB88-vdW and 4.88 (7.8%) in RPBE. So rev-vdW-DF2 missed our pass mark (the same).", "Against 15 barriers of small molecules on Ru, Rh, Ir and NiAl, derived from measurements (three are those of functionals that match molecular beams, one of them RPBE), the mean absolute error was 0.41 eV (46% of the mean size) in rev-vdW-DF2, 0.50 (55%) in r²SCAN+rVV10, 0.35 (39%) in optB88-vdW and 0.16 (18%) in RPBE. On average rev-vdW-DF2 put the 7 from the gas 0.56 eV (77%) too low, the 5 splittings on the surface 0.29 eV (31%) too low and the 3 recombinations 0.28 eV (22%) too high. In rev-vdW-DF2, 29 differences between them of over 0.2 eV (0.87 on average) were 58% off, and 86% had the right sign. So rev-vdW-DF2 missed our pass mark (0.2 eV and 25%, with differences under 50% off and 85% right in sign). RPBE met it. Trends between faces are barely tested. No measured case had a halogen, a precursor or a large ligand, or was on Mo or a silicide.", "Against 9 binding energies of H, O and small molecules on Ru, Rh and Ir, derived from measurements, the mean absolute error was 0.33 eV (29% of the mean size) in rev-vdW-DF2, 0.49 (43%) in r²SCAN+rVV10, 0.33 (29%) in optB88-vdW and 0.29 (25%) in RPBE. In rev-vdW-DF2, all of them were too strong. RPBE's error is mostly that of NH₃ and two alkanes, which it binds too weakly or not at all. In rev-vdW-DF2, 7 differences between them of over 0.2 eV (0.61 on average) were 25% off, and 100% had the right sign. So rev-vdW-DF2 missed our pass mark (0.2 eV and 25%, with differences under 50% off and 85% right in sign). Trends between faces are barely tested. No measured case had a halogen, a precursor or a large ligand, or was on Mo or a compound."], "this_network": {"fragments": 89, "steps": {"with a saddle": 154, "with no saddle on their lowest proposed path": 5, "with an estimated top": 2, "dropped, since a fragment of theirs falls apart by itself": 2, "left out for want of a value": 1}, "layers": 11, "left_out": ["C2H5* → CH3* + CH2*"]}, "how_steps_are_given": "Each functional's list is the reaction energy and the barrier (electronic, in eV), and log10 of the rate constant per second at 200, 300 and 400 °C. All are for the bare face, and count from reactants that lie apart, so crowding changes them. A rate is the constant times each reactant's coverage, and a landing's is for one site at its dose's pressure. The bonds and the prefactor are rev-vdW-DF2's, and the prefactor goes with the electronic barrier at 300 °C. The lists of fastest steps rank only scissions, chosen transfers and desorption, and not additions or most other reverse steps, which may be faster.", "cycle": {"simulation": "rev-vdW-DF2's at 200 °C", "outcome": "self-limited growth", "its last cycle's balance for each Ir atom, to two figures, without traces but with side reactions, which an endless supply of gas can make huge": "Ir(acac)3(g) + 2.3e+07 O3(g) + 10 H2(g) → Ir(s) + 12 CO2(g) + 2.6 CO(g) + 3.5e+07 O2(g) + 21 H2O(g)", "route": "One closed route along that cycle's net flows, for one unit of Ir. Others run beside it, so its net reaction needn't be the balance. On balance this route takes up no H2.", "net": {"reaction": "Ir(acac)3(g) + 69/2 O3(g) → Ir(s) + 15 CO2(g) + 69/2 O2(g) + 21/2 H2O(g)", "electronic energy, and free energy at 200, 300 and 400 °C with each gas at 1 bar, in eV": {"rev-vdW-DF2": [-116.49, -133.1, -136.64, -140.1], "r²SCAN+rVV10": [-132.42, -149.04, -152.58, -156.03], "optB88-vdW": [-117.93, -134.55, -138.09, -141.55], "RPBE": [-122.44, -139.06, -142.6, -146.06]}, "agreement": "The functionals agree on the sign at 300 °C, where they differ by up to 15.94 eV, or 11% of its mean size.", "by_other_methods": {"about": "Enthalpy at 298 K, partly from measurement. The gases and the solid's free atoms are in each method, in Gaussians, with rev-vdW-DF2's vibrations. The atoms condense by their elements' measured enthalpies of sublimation (CRC Handbook, 2000), and a compound forms from its elements in rev-vdW-DF2. It has no spin–orbit coupling, whose lowering of a heavy atom would put deposition further downhill. No rate or simulation uses it. Against the tabulated enthalpies of 12 reductions of gaseous halides and oxides by H₂, the mean absolute error was 0.46 eV (20% of the mean size) in ωB97M-V, 0.55 (23%) in ωB97M(2) and 0.35 (15%) in CCSD(T). So ωB97M-V missed our pass mark (0.5 eV and 15%). On the 26 reactions by which the slabs' methods were checked, the mean absolute error was 0.72 eV (21% of the mean size) in ωB97M-V, 0.85 (25%) in ωB97M(2) and 0.32 (9.4%) in CCSD(T). On the 3 that burn ligands, the mean absolute error was 1.68 eV (2.7% of the mean size) in ωB97M-V, 1.68 (2.7%) in ωB97M(2) and 0.32 (2.1%) in CCSD(T) (on the 1 that gave a value). No scored case had Rh or Ir.", "enthalpy_at_25_°C_eV": {"ωB97M-V": -139.85, "ωB97M(2)": -138.37}}}, "doses": [{"dose": "Ir(acac)3", "sum": "Ir(acac)3(g) → Ir(s) + CHCCH* + 7 H2(g) + 2 H2O(g) + CHC* + 4 CO* + 6 C*", "steps": [{"step": "Ir(acac)3(g) → Ir(acac)3*", "rev-vdW-DF2": [-3.12, 0.0, 3.6, 3.5, 3.5], "r²SCAN+rVV10": [-3.92, 0.0, 3.6, 3.5, 3.5], "optB88-vdW": [-3.13, 0.0, 3.6, 3.5, 3.5], "RPBE": [0.43, 0.43, -10.4, -9.6, -9.0]}, {"step": "Ir(acac)3* → Ir(CH3C(O)CHC(CH2)O)(acac)2* + H*", "rev-vdW-DF2": [-2.02, 0.67, 7.1, 8.1, 8.8], "r²SCAN+rVV10": [-2.46, 0.62, 7.6, 8.5, 9.2], "optB88-vdW": [-1.78, 0.75, 6.2, 7.4, 8.2], "RPBE": [-0.5, 0.72, 6.5, 7.7, 8.5], "bonds_at_the_saddle": "C–H 1.31 Å", "log10_prefactor": 14.0}, {"step": "Ir(CH3C(O)CHC(CH2)O)(acac)2* → Ir(acac)2* + CH3C(O)CHC(CH2)O*", "rev-vdW-DF2": [-0.87, 1.13, 4.4, 6.4, 7.7], "r²SCAN+rVV10": [-0.88, 1.3, 2.6, 4.9, 6.4], "optB88-vdW": [-0.75, 1.12, 4.5, 6.4, 7.7], "RPBE": [-1.02, 0.52, 10.9, 11.7, 12.2], "bonds_at_the_saddle": "Ir–O 2.79 Å", "log10_prefactor": 16.3}, {"step": "Ir(acac)2* → Ir(acac)* + acac*", "rev-vdW-DF2": [-0.37, 0.77, 4.5, 6.0, 7.0], "r²SCAN+rVV10": [-0.44, 0.76, 4.7, 6.1, 7.1], "optB88-vdW": [-0.29, 0.76, 4.7, 6.1, 7.1], "RPBE": [-0.34, 0.78, 4.5, 6.0, 7.0], "bonds_at_the_saddle": "Ir–O 2.44 Å", "log10_prefactor": 12.8}, {"step": "Ir(acac)* → Ir(CH3C(O)CHC(CH2)O)* + H*", "rev-vdW-DF2": [-0.5, 0.59, 7.9, 8.8, 9.4], "r²SCAN+rVV10": [-0.65, 8.1, 9.0, 9.5], "optB88-vdW": [-0.48, 0.68, 7.0, 8.0, 8.7], "RPBE": [-0.4, 0.7, 6.7, 7.8, 8.6], "bonds_at_the_saddle": "C–H 1.44 Å", "log10_prefactor": 14.0}, {"step": "Ir(CH3C(O)CHC(CH2)O)* → Ir* + CH3C(O)CHC(CH2)O*", "rev-vdW-DF2": [0.03, 0.71, 5.3, 6.6, 7.5], "r²SCAN+rVV10": [0.0, 0.73, 5.0, 6.3, 7.3], "optB88-vdW": [0.08, 0.69, 5.4, 6.7, 7.6], "RPBE": [0.24, 0.73, 5.0, 6.3, 7.3], "bonds_at_the_saddle": "Ir–O 3.24 Å", "log10_prefactor": 12.8}, {"step": "CH3C(O)CHC(CH2)O* → CH2C(O)CHC(CH2)O* + H*", "times": "2", "rev-vdW-DF2": [-0.48, 0.58, 8.0, 8.9, 9.6], "r²SCAN+rVV10": [-0.62, 0.52, 8.6, 9.4, 10.0], "optB88-vdW": [-0.43, 0.65, 7.3, 8.4, 9.1], "RPBE": [-0.36, 0.66, 7.2, 8.2, 9.0], "bonds_at_the_saddle": "C–H 1.30 Å", "log10_prefactor": 14.1}, {"step": "CH2C(O)CHC(CH2)O* → CH2C(O)CHC(CH)O* + H*", "times": "2", "rev-vdW-DF2": [-0.07, 0.61, 7.9, 8.8, 9.5], "r²SCAN+rVV10": [-0.11, 0.63, 7.7, 8.7, 9.4], "optB88-vdW": [0.02, 0.7, 6.9, 8.0, 8.8], "RPBE": [-0.08, 0.6, 8.0, 8.9, 9.5], "bonds_at_the_saddle": "C–H 1.48 Å", "log10_prefactor": 14.2}, {"step": "acac* → CH3C(CH)O* + CH3CO*", "rev-vdW-DF2": [-0.74, 0.41, 9.0, 9.8, 10.3], "r²SCAN+rVV10": [-0.91, 0.4, 9.1, 9.8, 10.4], "optB88-vdW": [-0.71, 0.41, 9.0, 9.7, 10.3], "RPBE": [-0.7, 0.35, 9.7, 10.3, 10.8], "bonds_at_the_saddle": "C–C 1.95 Å", "log10_prefactor": 13.4}, {"step": "CH2C(O)CHC(CH)O* → CHC(O)CHC(CH)O* + H*", "times": "2", "rev-vdW-DF2": [-0.12, 0.56, 8.4, 9.2, 9.8], "r²SCAN+rVV10": [-0.15, 0.59, 8.1, 9.0, 9.6], "optB88-vdW": [-0.04, 0.66, 7.4, 8.4, 9.1], "RPBE": [-0.14, 0.55, 8.6, 9.4, 9.9], "bonds_at_the_saddle": "C–H 1.48 Å", "log10_prefactor": 14.2}, {"step": "CHC(O)CHC(CH)O* → CHC(O)CC(CH)O* + H*", "times": "2", "note": "Its lowest proposed path had no saddle. Any further barrier is the height of a pose on that path over the lowest one.", "rev-vdW-DF2": [-0.39, 9.4, 10.3, 10.9], "r²SCAN+rVV10": [-0.35, 0.65, 8.4, 9.5, 10.3], "optB88-vdW": [-0.41, 0.55, 9.5, 10.4, 11.0], "RPBE": [-0.75, 0.19, 13.0, 13.1, 13.1], "log10_prefactor": 15.2}, {"step": "CHC(O)CC(CH)O* → CHC(O)CCO* + CH*", "times": "2", "rev-vdW-DF2": [-0.16, 0.84, 5.0, 6.5, 7.6], "r²SCAN+rVV10": [-0.24, 0.83, 5.1, 6.6, 7.6], "optB88-vdW": [-0.07, 0.82, 5.2, 6.7, 7.7], "RPBE": [-0.16, 0.84, 4.9, 6.5, 7.5], "bonds_at_the_saddle": "C–C 2.19 Å", "log10_prefactor": 13.9}, {"step": "CHC(O)CCO* → CHC(C)O* + CO*", "times": "2", "rev-vdW-DF2": [-0.79, 0.41, 9.1, 9.9, 10.4], "r²SCAN+rVV10": [-0.94, 0.37, 9.5, 10.2, 10.7], "optB88-vdW": [-0.84, 0.41, 9.2, 9.9, 10.4], "RPBE": [-0.95, 0.41, 9.1, 9.8, 10.4], "bonds_at_the_saddle": "C–C 1.88 Å", "log10_prefactor": 13.5}, {"step": "CH3C(CH)O* → CH3CCH* + O*", "rev-vdW-DF2": [-0.37, 0.93, 3.8, 5.5, 6.6], "r²SCAN+rVV10": [-0.31, 1.01, 2.9, 4.7, 6.0], "optB88-vdW": [-0.35, 0.95, 3.6, 5.3, 6.4], "RPBE": [-0.37, 0.98, 3.3, 5.0, 6.2], "bonds_at_the_saddle": "C–O 1.92 Å", "log10_prefactor": 13.6}, {"step": "CHC(C)O* → CCO* + CH*", "times": "2", "rev-vdW-DF2": [-1.02, 0.78, 5.9, 7.3, 8.3], "r²SCAN+rVV10": [-1.13, 0.82, 5.5, 7.0, 8.0], "optB88-vdW": [-0.9, 0.75, 6.2, 7.6, 8.5], "RPBE": [-0.99, 0.79, 5.8, 7.2, 8.2], "bonds_at_the_saddle": "C–C 2.17 Å", "log10_prefactor": 14.2}, {"step": "CH3CCH* → CH2CCH* + H*", "rev-vdW-DF2": [-0.16, 0.63, 7.1, 8.1, 8.8], "r²SCAN+rVV10": [-0.28, 7.8, 8.7, 9.3], "optB88-vdW": [-0.09, 0.72, 6.2, 7.4, 8.2], "RPBE": [0.02, 0.78, 5.5, 6.8, 7.7], "bonds_at_the_saddle": "C–H 1.45 Å", "log10_prefactor": 13.7}, {"step": "CH2CCH* → CHCCH* + H*", "rev-vdW-DF2": [0.34, 1.22, 1.9, 3.9, 5.3], "r²SCAN+rVV10": [0.24, 1.21, 2.0, 4.0, 5.4], "optB88-vdW": [0.42, 1.32, 0.8, 3.0, 4.5], "RPBE": [0.43, 1.31, 1.0, 3.1, 4.7], "bonds_at_the_saddle": "C–H 1.34 Å", "log10_prefactor": 14.6}, {"step": "CH3CO* → CH3C* + O*", "rev-vdW-DF2": [-0.1, 0.56, 7.4, 8.4, 9.1], "r²SCAN+rVV10": [-0.14, 0.6, 7.0, 8.0, 8.8], "optB88-vdW": [-0.07, 0.53, 7.7, 8.7, 9.4], "RPBE": [-0.12, 0.56, 7.5, 8.5, 9.2], "bonds_at_the_saddle": "C–O 1.99 Å", "log10_prefactor": 13.3}, {"step": "CCO* → CO* + C*", "times": "2", "rev-vdW-DF2": [-0.96, 0.61, 6.7, 7.8, 8.5], "r²SCAN+rVV10": [-1.12, 0.61, 6.7, 7.8, 8.5], "optB88-vdW": [-0.95, 0.65, 6.3, 7.4, 8.2], "RPBE": [-1.0, 0.6, 6.8, 7.8, 8.5], "bonds_at_the_saddle": "C–C 1.79 Å", "log10_prefactor": 13.1}, {"step": "CH3C* → CH2C* + H*", "rev-vdW-DF2": [0.09, 0.8, 4.9, 6.2, 7.1], "r²SCAN+rVV10": [0.0, 0.78, 5.2, 6.5, 7.3], "optB88-vdW": [0.16, 0.87, 4.2, 5.6, 6.7], "RPBE": [0.24, 0.92, 3.7, 5.2, 6.2], "bonds_at_the_saddle": "C–H 1.53 Å", "log10_prefactor": 13.3}, {"step": "CH2C* → CHC* + H*", "rev-vdW-DF2": [-0.34, 0.41, 9.7, 10.2, 10.6], "r²SCAN+rVV10": [-0.43, 0.37, 10.1, 10.6, 10.9], "optB88-vdW": [-0.3, 0.44, 9.3, 9.9, 10.4], "RPBE": [-0.23, 0.5, 8.7, 9.5, 10.0], "bonds_at_the_saddle": "C–H 1.44 Å", "log10_prefactor": 13.8}, {"step": "CH* → C* + H*", "times": "4", "rev-vdW-DF2": [0.09, 1.03, 3.5, 5.2, 6.5], "r²SCAN+rVV10": [0.01, 1.06, 3.3, 5.0, 6.3], "optB88-vdW": [0.13, 1.09, 2.9, 4.8, 6.1], "RPBE": [0.14, 1.08, 3.0, 4.8, 6.1], "bonds_at_the_saddle": "C–H 1.46 Å", "log10_prefactor": 14.3}, {"step": "2 H* → H2*, with no saddle by assumption", "times": "7", "note": "Many starts of H2* fell apart as they relaxed on the learned potential PET-MAD, so the simulation lets it split and rejoin with no saddle, beside any path that has one. DFT didn't test that.", "reaction_energy_eV": {"rev-vdW-DF2": 1.24, "r²SCAN+rVV10": 1.51, "optB88-vdW": 1.13, "RPBE": 1.04}}, {"step": "H2* → H2(g)", "times": "7", "rev-vdW-DF2": [0.05, 0.05, 11.7, 11.6, 11.6], "r²SCAN+rVV10": [0.07, 0.07, 11.5, 11.5, 11.4], "optB88-vdW": [0.06, 0.06, 11.5, 11.5, 11.5], "RPBE": [-0.03, 0.0, 12.6, 12.3, 12.2], "log10_prefactor": 12.1}, {"step": "Ir* → Ir(s)", "reaction_energy_eV": {"rev-vdW-DF2": -0.85, "r²SCAN+rVV10": -0.91, "optB88-vdW": -0.74, "RPBE": -0.7}}, {"step": "H* + O* → OH*", "times": "4", "rev-vdW-DF2": [-0.02, 0.82, 5.0, 6.5, 7.5], "r²SCAN+rVV10": [-0.02, 0.93, 3.8, 5.5, 6.7], "optB88-vdW": [-0.04, 0.86, 4.6, 6.1, 7.2], "RPBE": [-0.07, 0.84, 4.8, 6.2, 7.3], "bonds_at_the_saddle": "O–H 1.40 Å", "log10_prefactor": 13.6}, {"step": "2 OH* → H2O* + O*", "times": "2", "rev-vdW-DF2": [0.47, 0.47, 9.8, 10.8, 11.4], "r²SCAN+rVV10": [0.59, 0.59, 8.5, 9.7, 10.6], "optB88-vdW": [0.47, 0.47, 9.8, 10.8, 11.3], "RPBE": [0.35, 0.35, 10.9, 11.2, 11.5], "bonds_at_the_saddle": "O–H 1.22 Å, H–O 1.22 Å", "log10_prefactor": 14.9}, {"step": "H2O* → H2O(g)", "times": "2", "rev-vdW-DF2": [0.56, 0.56, 9.5, 10.3, 10.9], "r²SCAN+rVV10": [0.72, 0.72, 7.8, 9.0, 9.7], "optB88-vdW": [0.56, 0.56, 9.5, 10.3, 10.9], "RPBE": [0.14, 0.14, 13.0, 13.1, 13.1], "log10_prefactor": 15.3}]}, {"dose": "O3", "sum": "69/2 O3(g) + CHCCH* + CHC* + 4 CO* + 6 C* → 15 CO2(g) + 69/2 O2(g) + 3/2 H2O(g) + 7 O*", "steps": [{"step": "O3(g) → O2* + O*", "times": "69/2", "note": "No minimum was found for O3*, whose pieces stand for it.", "rev-vdW-DF2": [-5.43, 0.0, 5.1, 5.0, 5.0], "r²SCAN+rVV10": [-5.93, 0.0, 5.1, 5.0, 5.0], "optB88-vdW": [-5.52, 0.0, 5.1, 5.0, 5.0], "RPBE": [-4.49, 0.0, 5.1, 5.0, 5.0]}, {"step": "CHCCH* → CHC* + CH*", "rev-vdW-DF2": [-0.79, 0.97, 3.1, 4.8, 6.1], "r²SCAN+rVV10": [-0.91, 1.0, 2.8, 4.5, 5.8], "optB88-vdW": [-0.72, 1.04, 2.4, 4.2, 5.5], "RPBE": [-0.77, 1.0, 2.7, 4.5, 5.8], "bonds_at_the_saddle": "C–C 1.75 Å", "log10_prefactor": 13.3}, {"step": "O2* → O2(g)", "times": "69/2", "rev-vdW-DF2": [2.0, 2.0, -4.0, -0.4, 2.1], "r²SCAN+rVV10": [1.94, 1.94, -3.5, 0.0, 2.5], "optB88-vdW": [2.02, 2.02, -4.3, -0.6, 1.9], "RPBE": [1.32, 1.32, 3.2, 5.5, 7.1], "log10_prefactor": 17.1}, {"step": "CHC* + O* → CHCO*", "times": "2", "rev-vdW-DF2": [0.01, 1.58, -3.9, -1.0, 1.1], "r²SCAN+rVV10": [0.12, 1.69, -5.1, -1.9, 0.3], "optB88-vdW": [-0.01, 1.53, -3.4, -0.5, 1.5], "RPBE": [-0.21, 1.57, -3.9, -0.9, 1.1], "bonds_at_the_saddle": "C–O 1.89 Å", "log10_prefactor": 12.9}, {"step": "CHCO* + O* → CHC(O)O*", "times": "2", "note": "Its lowest proposed path had no saddle. Any further barrier is the height of a pose on that path over the lowest one.", "rev-vdW-DF2": [-0.08, 0.49, 8.3, 9.3, 10.1], "r²SCAN+rVV10": [-0.13, 0.49, 8.3, 9.3, 10.1], "optB88-vdW": [-0.1, 0.43, 8.9, 9.8, 10.5], "RPBE": [-0.11, 0.45, 8.7, 9.7, 10.4], "log10_prefactor": 13.6}, {"step": "CHC(O)O* + O* → CC(O)O* + OH*", "times": "2", "rev-vdW-DF2": [0.2, 0.73, 6.4, 7.6, 8.4], "r²SCAN+rVV10": [0.21, 0.77, 6.0, 7.2, 8.0], "optB88-vdW": [0.29, 0.79, 5.8, 7.0, 7.9], "RPBE": [0.06, 0.81, 5.5, 6.8, 7.7], "bonds_at_the_saddle": "C–H 1.38 Å, H–O 1.26 Å", "log10_prefactor": 14.0}, {"step": "CC(O)O* → CO2* + C*", "times": "2", "rev-vdW-DF2": [-0.49, 0.61, 7.7, 8.8, 9.6], "r²SCAN+rVV10": [-0.72, 0.63, 7.5, 8.6, 9.4], "optB88-vdW": [-0.42, 0.59, 7.9, 8.9, 9.7], "RPBE": [-0.15, 0.55, 8.3, 9.3, 10.0], "bonds_at_the_saddle": "C–C 2.05 Å", "log10_prefactor": 14.1}, {"step": "CO2* → CO2(g)", "times": "15", "rev-vdW-DF2": [0.3, 0.3, 13.0, 13.1, 13.1], "r²SCAN+rVV10": [0.59, 0.59, 10.5, 11.6, 12.3], "optB88-vdW": [0.24, 0.24, 13.0, 13.1, 13.1], "RPBE": [-0.64, 0.0, 13.0, 13.1, 13.1], "log10_prefactor": 15.7}, {"step": "CH* + O* → HCO*", "rev-vdW-DF2": [0.26, 0.91, 2.9, 4.6, 5.8], "r²SCAN+rVV10": [0.32, 1.0, 1.9, 3.8, 5.1], "optB88-vdW": [0.23, 0.84, 3.7, 5.2, 6.3], "RPBE": [0.28, 0.93, 2.7, 4.4, 5.7], "bonds_at_the_saddle": "C–O 1.99 Å", "log10_prefactor": 12.6}, {"step": "HCO* → CO* + H*", "rev-vdW-DF2": [-0.87, 0.71, 7.1, 8.4, 9.3], "r²SCAN+rVV10": [-0.95, 0.84, 5.7, 7.2, 8.3], "optB88-vdW": [-0.91, 0.65, 7.7, 8.9, 9.7], "RPBE": [-1.19, 0.41, 10.3, 11.0, 11.5], "bonds_at_the_saddle": "C–H 1.17 Å", "log10_prefactor": 14.6}, {"step": "2 OH* → H2O* + O*", "times": "3/2", "values": "as above"}, {"step": "H2O* → H2O(g)", "times": "3/2", "values": "as above"}, {"step": "C* + O* → CO*", "times": "8", "rev-vdW-DF2": [-0.7, 1.42, -2.4, 0.2, 2.1], "r²SCAN+rVV10": [-0.64, 1.54, -3.7, -0.9, 1.2], "optB88-vdW": [-0.81, 1.34, -1.6, 0.9, 2.7], "RPBE": [-1.04, 1.44, -2.6, 0.1, 2.0], "bonds_at_the_saddle": "C–O 2.00 Å", "log10_prefactor": 12.7}, {"step": "CO* + O* → CO2*", "times": "13", "rev-vdW-DF2": [0.86, 0.95, 2.3, 4.0, 5.2], "r²SCAN+rVV10": [0.84, 1.04, 1.4, 3.3, 4.6], "optB88-vdW": [0.95, 1.0, 1.4, 3.2, 4.5], "RPBE": [1.14, 1.14, -0.6, 1.6, 3.1], "bonds_at_the_saddle": "C–O 1.71 Å", "log10_prefactor": 12.4}, {"step": "H* + O* → OH*", "values": "as above"}]}, {"dose": "H2", "sum": "7 H2(g) + 7 O* → 7 H2O(g)", "steps": [{"step": "H2(g) → H2*", "times": "7", "rev-vdW-DF2": [-0.05, 0.0, 5.8, 5.7, 5.7], "r²SCAN+rVV10": [-0.07, 0.0, 5.8, 5.7, 5.7], "optB88-vdW": [-0.06, 0.0, 5.8, 5.7, 5.7], "RPBE": [0.03, 0.03, 5.8, 5.7, 5.7]}, {"step": "H2* → 2 H*, with no saddle by assumption", "times": "7", "note": "Many starts of H2* fell apart as they relaxed on the learned potential PET-MAD, so the simulation lets it split and rejoin with no saddle, beside any path that has one. DFT didn't test that.", "reaction_energy_eV": {"rev-vdW-DF2": -1.24, "r²SCAN+rVV10": -1.51, "optB88-vdW": -1.13, "RPBE": -1.04}}, {"step": "H* + O* → OH*", "times": "14", "values": "as above"}, {"step": "2 OH* → H2O* + O*", "times": "7", "values": "as above"}, {"step": "H2O* → H2O(g)", "times": "7", "values": "as above"}]}]}, "competing_reactions": {"fastest_steps_of_each_reactant_and_ligand": {"Ir(acac)3*": [{"step": "Ir(acac)3* → Ir(CH3C(O)CHC(CH2)O)(acac)2* + H*", "values": "as above"}, {"step": "Ir(acac)3* + O* → Ir(CH3C(O)CHC(CH2)O)(acac)2* + OH*", "rev-vdW-DF2": [-2.04, 0.77, 5.0, 6.2, 7.1], "r²SCAN+rVV10": [-2.48, 0.79, 4.8, 6.1, 7.0], "optB88-vdW": [-1.82, 0.8, 4.7, 5.9, 6.9], "RPBE": [0.87, 3.9, 5.4, 6.4], "bonds_at_the_saddle": "C–H 1.56 Å, H–O 1.09 Å", "log10_prefactor": 13.0}, {"step": "Ir(acac)3* + O* → Ir(acac)2* + CH3C(O)2CHC(CH3)O*", "note": "Its top is the highest of several saddles.", "rev-vdW-DF2": [-1.99, 1.53, -2.8, 0.1, 2.1], "r²SCAN+rVV10": [-2.26, 1.55, -3.0, -0.1, 1.9], "optB88-vdW": [-1.7, 1.48, -2.2, 0.5, 2.5], "RPBE": [-0.83, 1.76, -5.3, -2.0, 0.3], "bonds_at_the_saddle": "Ir–O 2.06 Å, C–O 2.75 Å", "log10_prefactor": 13.5}, {"step": "Ir(acac)3* → Ir(acac)3(g)", "rev-vdW-DF2": [3.12, 3.12, -10.8, -5.0, -1.0], "r²SCAN+rVV10": [3.92, 3.92, -19.4, -12.1, -7.0], "optB88-vdW": [3.13, 3.13, -11.0, -5.2, -1.1], "RPBE": [-0.43, 0.0, 13.0, 13.1, 13.1], "log10_prefactor": 22.4}], "H2*": [{"step": "H2* → 2 H*, with no saddle by assumption", "values": "as above"}, {"step": "H2* → H2(g)", "values": "as above"}], "acac*": [{"step": "acac* → CH3C(CH)O* + CH3CO*", "values": "as above"}, {"step": "acac* → CH3C(O)CHC(CH2)O* + H*", "rev-vdW-DF2": [-0.56, 0.52, 7.8, 8.6, 9.1], "r²SCAN+rVV10": [-0.78, 0.38, 9.3, 9.8, 10.2], "optB88-vdW": [-0.48, 0.62, 6.8, 7.7, 8.4], "RPBE": [-0.16, 0.88, 4.0, 5.4, 6.4], "bonds_at_the_saddle": "C–H 1.34 Å", "log10_prefactor": 13.1}, {"step": "acac* + O* → CH3C(O)CHC(CH2)O* + OH*", "rev-vdW-DF2": [-0.58, 0.87, 4.3, 5.7, 6.7], "r²SCAN+rVV10": [-0.8, 0.94, 3.6, 5.1, 6.2], "optB88-vdW": [-0.51, 0.86, 4.4, 5.8, 6.8], "RPBE": [-0.23, 0.92, 3.8, 5.3, 6.3], "bonds_at_the_saddle": "C–H 1.40 Å, H–O 1.20 Å", "log10_prefactor": 13.4}]}, "the_precursor_alone": {"about": "One dose and purge of the precursor on the clean face at 400 °C, in rev-vdW-DF2's simulation.", "gases_given_off_less_taken_up_per_nm2": {"H2(g)": 5.7, "CO(g)": 2.4, "H2O(g)": 0.9, "Ir(acac)3(g)": -0.62, "CO2(g)": 0.23}, "left_on_each_nm2": {"C*": 6.7}, "one_of_its_routes": "Ir(acac)3(g) → Ir(s) + 4 CO(g) + 17/2 H2(g) + 2 H2O(g) + 11 C*", "steps": [{"step": "Ir(acac)3(g) → Ir(acac)3*", "values": "as above"}, {"step": "Ir(acac)3* → Ir(CH3C(O)CHC(CH2)O)(acac)2* + H*", "values": "as above"}, {"step": "Ir(CH3C(O)CHC(CH2)O)(acac)2* → Ir(acac)2* + CH3C(O)CHC(CH2)O*", "values": "as above"}, {"step": "Ir(acac)2* → Ir(acac)* + acac*", "values": "as above"}, {"step": "Ir(acac)* → Ir(CH3C(O)CHC(CH2)O)* + H*", "values": "as above"}, {"step": "Ir(CH3C(O)CHC(CH2)O)* → Ir* + CH3C(O)CHC(CH2)O*", "values": "as above"}, {"step": "CH3C(O)CHC(CH2)O* → CH2C(O)CHC(CH2)O* + H*", "times": "2", "values": "as above"}, {"step": "CH2C(O)CHC(CH2)O* → CH2C(O)CHC(CH)O* + H*", "times": "2", "values": "as above"}, {"step": "acac* → CH3C(CH)O* + CH3CO*", "values": "as above"}, {"step": "CH2C(O)CHC(CH)O* → CHC(O)CHC(CH)O* + H*", "times": "2", "values": "as above"}, {"step": "CHC(O)CHC(CH)O* → CHC(O)CC(CH)O* + H*", "times": "2", "values": "as above"}, {"step": "CHC(O)CC(CH)O* → CHC(O)CCO* + CH*", "times": "2", "values": "as above"}, {"step": "CHC(O)CCO* → CHC(C)O* + CO*", "times": "2", "values": "as above"}, {"step": "CH3C(CH)O* → CH3CCH* + O*", "values": "as above"}, {"step": "CHC(C)O* → CCO* + CH*", "times": "2", "values": "as above"}, {"step": "CH3CCH* → CH2CCH* + H*", "values": "as above"}, {"step": "CH2CCH* → CHCCH* + H*", "values": "as above"}, {"step": "CH3CO* → CH3C* + O*", "values": "as above"}, {"step": "CHCCH* → CHC* + CH*", "values": "as above"}, {"step": "CCO* → CO* + C*", "times": "2", "values": "as above"}, {"step": "CH3C* → CH2C* + H*", "values": "as above"}, {"step": "CH2C* → CHC* + H*", "values": "as above"}, {"step": "CHC* → CH* + C*", "times": "2", "rev-vdW-DF2": [-0.58, 1.35, -0.8, 1.6, 3.3], "r²SCAN+rVV10": [-0.71, 1.35, -0.9, 1.6, 3.3], "optB88-vdW": [-0.47, 1.4, -1.4, 1.1, 2.9], "RPBE": [-0.56, 1.35, -0.8, 1.6, 3.3], "bonds_at_the_saddle": "C–C 1.95 Å", "log10_prefactor": 13.5}, {"step": "CO* → CO(g)", "times": "4", "rev-vdW-DF2": [2.24, 2.24, -7.5, -3.5, -0.7], "r²SCAN+rVV10": [2.48, 2.48, -10.0, -5.6, -2.5], "optB88-vdW": [2.2, 2.2, -7.1, -3.2, -0.4], "RPBE": [1.87, 1.87, -3.6, -0.3, 2.0], "log10_prefactor": 16.2}, {"step": "CH* → C* + H*", "times": "7", "values": "as above"}, {"step": "2 H* → H2*, with no saddle by assumption", "times": "17/2", "values": "as above"}, {"step": "H2* → H2(g)", "times": "17/2", "values": "as above"}, {"step": "Ir* → Ir(s)", "values": "as above"}, {"step": "H* + O* → OH*", "times": "4", "values": "as above"}, {"step": "2 OH* → H2O* + O*", "times": "2", "values": "as above"}, {"step": "H2O* → H2O(g)", "times": "2", "values": "as above"}]}, "by_thermodynamics": {"about": "Each reactant's most favourable overall reaction by itself or with the film, whatever its rate, among the calculated solids and this network's gases, by rev-vdW-DF2's free energy at 300 °C.", "Ir(acac)3": {"reaction": "Ir(acac)3(g) → Ir(s) + 27/4 C(s) + 3 CO2(g) + 21/4 CH4(g)", "electronic energy, and free energy at 200, 300 and 400 °C with each gas at 1 bar, in eV": {"rev-vdW-DF2": [-4.68, -9.81, -10.78, -11.72], "r²SCAN+rVV10": [-4.52, -9.65, -10.61, -11.55], "optB88-vdW": [-4.56, -9.69, -10.65, -11.59], "RPBE": [-5.51, -10.64, -11.61, -12.55]}, "agreement": "The functionals agree on the sign at 300 °C, where they differ by up to 1.00 eV, or 9% of its mean size."}, "O3": {"reaction": "3/2 Ir(s) + O3(g) → 3/2 IrO2(s)", "electronic energy, and free energy at 200, 300 and 400 °C with each gas at 1 bar, in eV": {"rev-vdW-DF2": [-5.52, -4.38, -4.16, -3.93], "r²SCAN+rVV10": [-6.27, -5.12, -4.9, -4.68], "optB88-vdW": [-5.96, -4.81, -4.59, -4.37], "RPBE": [-4.19, -3.04, -2.82, -2.6]}, "agreement": "The functionals agree on the sign at 300 °C, where they differ by up to 2.08 eV, or 51% of its mean size."}, "H2": "none"}, "decomposition_in_the_gas": {"method": "Single points in Gaussian bases in our DFT code, on PBE0-D3(BJ) structures, for the single steps that a search with the learned potential OrbMol-v2 found likeliest. Saddles have transition-state theory's rates, and bonds that break without one a ceiling, from rejoining at every collision. The rates are for 10 Pa of the vapour in 100 Pa of N2, and are forward ones alone, so less is lost where the products rejoin. Surfaces, chains and routes of several steps aren't counted, and can be far faster. Against 5 measured rates of silanes' and aluminium alkyls' eliminations at high pressure, the rates were off by a mean factor of 18.1 in ωB97M-V, 19.8 in PBE0-D3(BJ) and 86.0 in r²SCAN-D4. As free-energy barriers, in ωB97M-V, 8 differences between them of over 0.2 eV (0.68 on average) were 29% off, and 100% had the right sign. So ωB97M-V missed our pass mark (tenfold, with differences under 50% off and 85% right in sign). No transition metal's rate was checked, nor the slowing at low pressure. These rates aren't in the simulation.", "Ir(acac)3": {"fastest_at_400_°C": "Ir(acac)3 → Ir(acac)2 + acac", "log10 of a ceiling on the calculated channels' forward rate per second at 200, 300 and 400 °C": {"ωB97M-V": [-12.3, -6.2, -2.0], "PBE0-D3(BJ)": [-11.5, -5.6, -1.4], "r²SCAN-D4": [-12.6, -6.5, -2.2], "ωB97M(2)": [-14.3, -7.9, -3.4]}}, "O3": {"fastest_at_400_°C": "O3 → O2 + O", "log10 of a ceiling on the calculated channels' forward rate per second at 200, 300 and 400 °C": {"ωB97M-V": [0.5, 1.8, 2.7], "PBE0-D3(BJ)": [0.5, 1.8, 2.7], "r²SCAN-D4": [-1.4, 0.2, 1.4], "ωB97M(2)": [0.3, 1.6, 2.5], "CCSD(T)": [-1.6, 0.1, 1.3]}}, "H2": {"fastest_at_400_°C": "H2 → 2 H", "log10 of a ceiling on the calculated channels' forward rate per second at 200, 300 and 400 °C": {"ωB97M-V": [-39.8, -31.6, -25.8], "PBE0-D3(BJ)": [-38.0, -30.1, -24.5], "r²SCAN-D4": [-39.4, -31.3, -25.6], "ωB97M(2)": [-39.8, -31.6, -25.8], "CCSD(T)": [-40.2, -31.9, -26.1]}}}}, "simulated_growth": {"about": "Simulated every 25 °C. Growth is the metal's atoms a nm² in the last cycle, and counts from 0.15. It's unlimited, as in chemical vapour deposition, if it's over 30 or if a dose of the precursor by itself still deposits over a quarter as much after 200 to 1,900 s of it, on the shared steps, which lack any traps or routes that this cycle's add. That deposit may then still be changing, by tenfold or more. What one reactant deposits otherwise is named at about that share, and etching is a net loss of the metal. Such rates assume an endless supply of gas. Self-limited growth needn't be saturated, since the cycle may clear the residues that stop a reactant by itself. A window is where growth is self-limited, the metal's share of the deposit is within 9 at.% of the film's, the precursor doesn't go on depositing with its residues, and no foreign solid is named. One is named only if it's favoured at the end of every dose (in unlimited growth, of the precursor's), among the elements and the incomplete set of compounds, nearly all binary, that were calculated. The face also has to hold over one atom a nm² of each of its foreign elements, even if only in whole ligands, so a solid may be favoured within a window too. Of several, the one that gains most for each of its atoms is named, though another may be more stable. Wherever growth passed those tests as self-limited, up to five cycles were also run with the precursor's dose 100 times as long, and likewise with that of any co-reactant with Al or Zn. The precursor's part of a deposit is its metal, and that co-reactant's is all the rest. Unless that part was then under 4.5 atoms a nm², or under 7.5 times the usual growth, whole runs followed with the dose 10 and 100 times as long, and one that swings gives its mean. A rise from one length to the next is steep if each usual dose's length adds over 0.15 atoms a nm², and over a quarter of the usual growth. Growth doesn't count as self-limited where that part passes 45 atoms a nm² (80 for the precursor on a metal, with a co-reactant of Si or B, or with one of Al or Zn where the precursor alone deposits under 0.15) with or after a steep rise, even if it then levels off. Where the hundredfold dose gave under 45, but over 13.5 and over 22.5 times the usual growth, a dose 1,000 times as long was run too, which counts only if its own rise is steep. All those runs start from the clean face, which a longer dose can poison sooner, so a rise can be missed. The amounts are given up to 400 °C, and not for the further runs. All four functionals put every checked deposition from a halide, a carbonyl or RuO4 too far uphill, by about half of its enthalpy's mean size, so a lack of growth, or etching, may be false even where they agree.", "doubt": "The precursor's carbon has no sink in the model's main runs, so any that stays shuts the face, and limits the growth by assumption. A lack of deposition by the precursor alone, or a window's upper end, is therefore no sign that it's stable. In the other limit, if its carbon can also become graphite with no barrier, which may be too easy, the precursor alone first goes on depositing at 250 °C in rev-vdW-DF2. Only bare C atoms and chains become graphite, so any other fragments can jam the face, and delay that by over 100 K. IrO2 or IrO3 leaves as fast as its vapour pressure in the model allows at 325 to 650 °C in rev-vdW-DF2; 500 to 650 °C in r²SCAN+rVV10; 350 to 650 °C in optB88-vdW. That rate is an upper bound, and the pressure can be several powers of ten off, so any etching, onset or end of growth there is unsure. Up to 400 °C the film is etched as IrO3 in only some functionals (375 to 400 °C in rev-vdW-DF2; 400 °C in optB88-vdW; 50 to 400 °C in RPBE), so that may be their error. At 50 °C that gas's vapour pressure is about 1e-21 Pa in rev-vdW-DF2, 1e-30 Pa in r²SCAN+rVV10, 1e-22 Pa in optB88-vdW and 1e2 Pa in RPBE. Near or below the simulated amounts of C*, DFT's layers rebuild the face or react, so their saturation is unsure, and a real face may go on reacting.", "rev-vdW-DF2": {"outcomes": {"50 to 350 °C": "self-limited growth", "375 to 650 °C": "etching"}, "°C": [100, 150, 200, 250, 300, 350, 400], "Ir in a cycle": [0.71, 0.74, 0.76, 0.69, 0.6, 0.22, -6.1], "Ir from the precursor alone, with no sink for its carbon": [0, 0, 0, 0, 0, 0, 0], "Ir from the precursor alone, if its residues can form solids, and its carbon graphite, with no barrier": [0, 0.019, 0.036, 0.3, 3.0, 23, 130], "C left in broken ligands by its first dose": [10, 10, 8.9, 7.7, 6.7, 6.7, 6.7]}, "r²SCAN+rVV10": {"outcomes": {"50 to 75 °C": "no growth of Ir", "100 to 525 °C": "self-limited growth", "550 °C": "no growth of Ir", "575 to 650 °C": "etching"}, "°C": [100, 150, 200, 250, 300, 350, 400], "Ir in a cycle": [0.18, 0.61, 0.65, 0.67, 0.65, 0.67, 0.66], "Ir from the precursor alone, with no sink for its carbon": [0, 0, 0, 0, 0, 0, 0], "Ir from the precursor alone, if its residues can form solids, and its carbon graphite, with no barrier": [0, 0.007, 0.0057, 0.055, 0.98, 8.8, 57], "still_changing_in_the_last_cycle": "75 to 100 °C", "earlier_cycles_that_did_grow_where_the_last_doesn't,_if_ten_or_more": {"75 °C": 17}, "C left in broken ligands by its first dose": [8.5, 9.4, 9.3, 8.4, 7.3, 6.8, 6.8], "at_75_°C_where_the_cycles_give_no_growth": {"left_on_each_nm2": {"H*": 14, "C2H2*": 1.0, "Ir(CH3C(O)CHC(CH2)O)(acac)*": 0.41, "CH*": 0.34}, "most_limiting_step": "None was confirmed. Making Ir(CH3C(O)CHC(CH2)O)(acac)2* → Ir(acac)2* + CH3C(O)CHC(CH2)O* ten times faster both ways raises the growth a few cycles later from 0.091 to 0.18, the most of 56 tried that pile up no residue, but that gain fades. Over the last 20 of 200 more cycles the mean growth is 0.046 with that haste, and 0.046 without. No other step was followed so long."}}, "optB88-vdW": {"outcomes": {"50 °C": "no growth of Ir", "75 to 350 °C": "self-limited growth", "375 °C": "no growth of Ir", "400 to 650 °C": "etching"}, "°C": [100, 150, 200, 250, 300, 350, 400], "Ir in a cycle": [0.72, 0.74, 0.76, 0.69, 0.64, 0.49, -1.5], "Ir from the precursor alone, with no sink for its carbon": [0, 0, 0, 0, 0, 0, 0], "Ir from the precursor alone, if its residues can form solids, and its carbon graphite, with no barrier": [0, 0, 0.034, 0.55, 8.8, 110, 880], "earlier_cycles_that_did_grow_where_the_last_doesn't,_if_ten_or_more": {"50 °C": 11}, "C left in broken ligands by its first dose": [11, 11, 9.3, 7.7, 7.0, 6.8, 6.7], "at_50_°C_where_the_cycles_give_no_growth": {"left_on_each_nm2": {"H*": 13, "CH2CCH*": 3.9, "C2H2*": 0.43, "CH3C(O)O*": 0.14}, "most_limiting_step": "CHCCH* → CHC* + CH*, in the dose and purge of O3. Its barrier on the bare face is 1.04 eV. Made ten times faster both ways, it raises the growth a few cycles later from 0.056 to 0.24, the most of 61 tried that pile up no residue. Over the last 20 of 200 more cycles the mean growth is 0.28 with that haste, and 0.055 without."}}, "RPBE": {"outcomes": {"50 to 650 °C": "etching"}, "°C": [100, 150, 200, 250, 300, 350, 400], "Ir in a cycle": [-1500, -16000000, -15000000, -14000000, -12000000, -11000000, -10000000], "Ir from the precursor alone, with no sink for its carbon": [0, 0, 0, 0, 0, 0, 0], "Ir from the precursor alone, if its residues can form solids, and its carbon graphite, with no barrier": [0, 0, 0, 0, 0, 0, 0], "C left in broken ligands by its first dose": [0, 0, 0, 0, 0, 0, 0]}, "rev-vdW-DF2, if every adsorbate crowds every other": {"50 to 150 °C": "self-limited growth, with solid C favoured", "175 to 350 °C": "self-limited growth", "375 to 650 °C": "etching"}}, "one_simulated_cycle": {"about": "Cycle 3 of rev-vdW-DF2's simulation at 200 °C, on each nm². Only the largest amounts are given.", "doses": [{"dose": "Ir(acac)3", "gases_given_off_less_taken_up": {"H2(g)": 5.8, "CO(g)": 2.0, "H2O(g)": 1.1, "Ir(acac)3(g)": -0.76, "CO2(g)": 0.37}, "left_after_its_purge": {"C*": 4.5, "CHC*": 0.78, "CHCCH*": 0.64, "CO*": 0.64, "CCO*": 0.13, "H*": 0.1}}, {"dose": "O3", "gases_given_off_less_taken_up": {"O2(g)": 26000000, "O3(g)": -18000000, "CO2(g)": 9.0, "H2O(g)": 1.2}, "left_after_its_purge": {"O*": 13}}, {"dose": "H2", "gases_given_off_less_taken_up": {"H2(g)": -14, "H2O(g)": 13}, "left_after_its_purge": {"H*": 0.081}}]}, "simulated_window_up_to_400_°C": {"rev-vdW-DF2": "50 to 350 °C", "r²SCAN+rVV10": "100 to 400 °C", "optB88-vdW": "75 to 350 °C", "RPBE": "none", "agreement": "The functionals disagree on whether there is one.", "rev-vdW-DF2, if every adsorbate crowds every other": "175 to 350 °C", "rev-vdW-DF2, if the steps whose tops weren't found have no barrier": "50 to 350 °C", "what the precursor's own deposition leaves of each window if its carbon can also become graphite with no barrier": {"rev-vdW-DF2": "50 to 225 °C", "r²SCAN+rVV10": "100 to 250 °C", "optB88-vdW": "75 to 225 °C"}, "caveat": "Within rev-vdW-DF2's window, a long dose of the precursor by itself favours solid C. It might go on decomposing on that solid, which the model can't show, so a real window may end far lower.", "solids_within_a_cycle": "At 200 °C rev-vdW-DF2 favours solid C after Ir(acac)3, by 0.67 eV an atom; and IrO2 after O3, by 0.51 eV an atom. The model keeps such atoms on top, for another dose to remove, so a real film may be less pure, or that solid."}}